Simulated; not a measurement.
{"formula": "ZrC", "space_group": "Fm-3m", "property": "the band gap as a Kohn–Sham gap plus an explicit derivative discontinuity", "method": {"name": "the GLLB-SC potential, starting from the crystal as relaxed in r²SCAN", "program": "GPAW 26.7.0", "run_in": "GLLB-SC", "in_general": "Kuisma and colleagues' potential (2010) models exact exchange, and jumps when an electron is added. It runs self-consistently on the ground state's structure, in any antiferromagnetic order, without spin–orbit coupling. Against measured gaps (Tran and Blaha's list, 2017), at measured cells, ours err by 0.35 eV without bias for 29 common s–p semiconductors. They average 0.8 eV too high for 19 wide-gap insulators, and 0.9 too low for four copper(I) compounds. GPAW gives the levels and the discontinuity, and our own scripts find the band edges. Any check in JDFTx uses pseudopotentials from an atomic solver of our own, since it can't read GPAW's files."}, "structure": {"cell": {"a": 4.711}, "sites": [["Zr", "4a", 0, 0, 0], ["C", "4b", 0.5, 0.5, 0.5]], "relaxed_in": "r²SCAN", "starting_structure": "a measured one from the Crystallography Open Database"}, "values": {"band_gap_in_GLLB-SC_in_eV": 0, "excess_of_the_least_direct_gap_over_the_band_gap_in_GLLB-SC_in_eV": null}, "notes_on_the_results": {"notes": ["Band gap in GLLB-SC, by GPAW, on the structure that r²SCAN gave: none, so it is a metal.", "With no gap between the Kohn–Sham levels, there is no derivative discontinuity to add.", "Band gap in r²SCAN itself, by our DFT code in the ground state: none, so it is a metal."]}, "run_times": {"this_calculation": ["GPAW, GLLB-SC ground state and band-edge search (2 atoms, 10×10×10 k-mesh): 17 s on 16 vCPUs (AMD EPYC)."]}}